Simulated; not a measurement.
{"formula": "C10H10ClN3O2S", "space_group": "P-1", "property": "relaxed structure and formation energy", "method": {"name": "r²SCAN+rVV10", "program": "dft", "known_error": "On molecular and organic crystals with hydrogen in our tests, none with a Hubbard U, it put 14 formation energies 0.1 eV per atom below their measured enthalpies, and made volumes 5% too small, on average. Its competing phases and elements may have used any of our builds. Put on one zero, their energies agreed within 0.13 meV per atom in nine of ten, but about one magnetic run in fifty ended in another state."}, "notes": ["The hull is built from a list of measured and predicted phases of these elements, in the same method. Most of those were relaxed by a learned potential and then loosely by DFT, which in a few left the potential's cell as it was.", "The formation energy leaves out zero-point energy, which matters with so much hydrogen.", "The cohesive energy is relative to free atoms, and not to free molecules.", "An organic compound can lie far above the hull and still keep, since its bonds change only over high barriers.", "The groups are judged by their atoms' distances, and leave out bonds to metals.", "A label such as C1 counts that element's sites, in the structure's order.", "The formation energy is relative to graphite, H₂ molecules, O₂ molecules, N₂ molecules, orthorhombic S₈ and Cl₂ molecules.", "Our list of phases has no other structure of this formula, so none was compared."], "caution": "Some of these results are doubtful; see the notes after them.", "values": {"formation_energy_eV_per_atom": -0.097, "energy_above_hull_meV_per_atom": 357, "cohesive_energy_eV_per_atom": 4.72, "band_gap_eV": 1.98, "gap_is_direct": true, "least_direct_gap_eV": 1.98, "density_g_per_cm3": 1.63, "volume_Å3_per_atom": 10.23, "magnetic_order": "none", "covalent_groups_of_non_metals_per_formula_unit": {"C10H10ClN3O2S": 1}, "dimensions_of_bonding": 0, "is_polar": false, "nearest_neighbours_Å": {"C–H": 1.08, "O–N": 1.23, "C–N": 1.32, "C–S": 1.73, "C–Cl": 1.81}, "neighbours": {"C1, C2 and C6": "1 H at 1.08 to 1.09 Å and 2 C at 1.38 to 1.40 Å (C–C–C 115 to 120°)", "C3, C5 and C9": "2 C at 1.38 to 1.42 Å and 1 N at 1.37 to 1.44 Å", "C4": "2 H at 1.09 Å (108° apart), 1 N at 1.45 Å and 1 C at 1.52 Å (N–C–C 113°)", "C7": "2 H at 1.09 Å (110° apart), 1 C at 1.52 Å and 1 Cl at 1.81 Å (C–C–Cl 112°)", "C8": "3 H at 1.09 Å and 1 S at 1.80 Å", "C10": "2 N at 1.32 and 1.37 Å (114° apart) and 1 S at 1.73 Å", "H1, H2, H3, H4, H5, H6, H7, H8, H9 and H10": "1 C at 1.08 to 1.09 Å", "O1 and O2": "1 N at 1.23 Å", "N1": "2 O at 1.23 Å (123° apart) and 1 C at 1.44 Å", "N2": "2 C at 1.32 and 1.37 Å (105° apart)", "N3": "3 C (1 at 1.37, 1 at 1.38 and 1 at 1.45 Å)", "S": "2 C at 1.73 and 1.80 Å (99° apart)", "Cl": "1 C at 1.81 Å"}, "lowest_mixture_of_other_formulas": [{"formula": "C", "share_of_atoms": 0.354}, {"formula": "NH4Cl", "space_group": "P-43m", "share_of_atoms": 0.222, "formation_energy_eV_per_atom": -0.706, "structure_is_from": "the Materials Project"}, {"formula": "NH4CH2O2N", "space_group": "Ibam", "share_of_atoms": 0.175, "formation_energy_eV_per_atom": -0.731, "structure_is_from": "the Materials Project"}, {"formula": "(NH4)2SO4", "space_group": "Pna2_1", "share_of_atoms": 0.159, "formation_energy_eV_per_atom": -0.92, "structure_is_from": "the Materials Project"}, {"formula": "(NH4)2S5", "space_group": "P2_1/c", "share_of_atoms": 0.079, "formation_energy_eV_per_atom": -0.3, "structure_is_from": "the Materials Project"}, {"formula": "N2", "space_group": "P4_2/mnm", "share_of_atoms": 0.011, "formation_energy_eV_per_atom": -0.047, "structure_is_from": "the Materials Project"}], "energy_above_that_mixture_meV_per_atom": 357}, "structure": {"cell": {"a": 4.941, "b": 9.318, "c": 12.421, "alpha": 80.92, "beta": 80.25, "gamma": 81.87}, "sites": [["C", "2i", 0.0011, 0.0604, 0.1605], ["C", "2i", 0.0515, 0.8679, 0.7473], ["C", "2i", 0.1174, 0.0942, 0.3354], ["C", "2i", 0.2255, 0.2871, 0.724], ["C", "2i", 0.2259, 0.9509, 0.1535], ["C", "2i", 0.3394, 0.9837, 0.3326], ["C", "2i", 0.373, 0.3825, 0.628], ["C", "2i", 0.4232, 0.3312, 0.0829], ["C", "2i", 0.3873, 0.9137, 0.2402], ["C", "2i", 0.4608, 0.2194, 0.8935], ["H", "2i", 0.0752, 0.3528, 0.7767], ["H", "2i", 0.1234, 0.9115, 0.9056], ["H", "2i", 0.1124, 0.2171, 0.6894], ["H", "2i", 0.2205, 0.7811, 0.7374], ["H", "2i", 0.2228, 0.4565, 0.5849], ["H", "2i", 0.3117, 0.4137, 0.1323], ["H", "2i", 0.4164, 0.2227, 0.1299], ["H", "2i", 0.3641, 0.6459, 0.944], ["H", "2i", 0.4626, 0.958, 0.3987], ["H", "2i", 0.5106, 0.3186, 0.5705], ["O", "2i", 0.1302, 0.7263, 0.5674], ["O", "2i", 0.202, 0.135, 0.5042], ["N", "2i", 0.0593, 0.1727, 0.4297], ["N", "2i", 0.3256, 0.8662, 0.0714], ["N", "2i", 0.413, 0.1967, 0.7921], ["S", "2i", 0.2459, 0.3462, 0.9658], ["Cl", "2i", 0.4114, 0.5049, 0.3266]], "relaxed_in": "r²SCAN+rVV10", "before_relaxation": {"source": "a measured one from the Crystallography Open Database", "space_group": "P-1", "cell": {"a": 4.856, "b": 10.224, "c": 12.464, "alpha": 83.45, "beta": 79.37, "gamma": 79.72}, "sites": [["C", "2i", 0.0217, 0.0513, 0.1549], ["C", "2i", 0.032, 0.8778, 0.7533], ["C", "2i", 0.13, 0.0843, 0.3293], ["C", "2i", 0.208, 0.2821, 0.7293], ["C", "2i", 0.2415, 0.9436, 0.1493], ["C", "2i", 0.3469, 0.9773, 0.3276], ["C", "2i", 0.3487, 0.366, 0.6348], ["C", "2i", 0.3954, 0.3382, 0.0875], ["C", "2i", 0.3969, 0.907, 0.2358], ["C", "2i", 0.4514, 0.226, 0.8966], ["H", "2i", 0.0716, 0.3401, 0.7756], ["H", "2i", 0.085, 0.9249, 0.9011], ["H", "2i", 0.1127, 0.2226, 0.7007], ["H", "2i", 0.1771, 0.8048, 0.7469], ["H", "2i", 0.2057, 0.4141, 0.5948], ["H", "2i", 0.2969, 0.4049, 0.1354], ["H", "2i", 0.3831, 0.2512, 0.1244], ["H", "2i", 0.4088, 0.651, 0.9325], ["H", "2i", 0.4516, 0.9537, 0.3842], ["H", "2i", 0.4837, 0.3083, 0.5877], ["O", "2i", 0.1156, 0.7413, 0.5728], ["O", "2i", 0.2024, 0.1302, 0.4982], ["N", "2i", 0.0685, 0.1634, 0.4244], ["N", "2i", 0.3409, 0.8575, 0.067], ["N", "2i", 0.4069, 0.2032, 0.7952], ["S", "2i", 0.2379, 0.3558, 0.9665], ["Cl", "2i", 0.4721, 0.517, 0.3211]]}}, "measured": ["Measured at 294 K: a = 4.856 Å, b = 10.224 Å, c = 12.464 Å, α = 83.45°, β = 79.37° and γ = 79.72° (Acta Crystallographica E, 2007; COD 2216505). The relaxed volume is 7.3% smaller. In the measured cell, the relaxed fractional coordinates put the farthest atom 0.46 Å from its measured place. One N atom's 2 nearest O in the measured crystal lie at a mean of 1.20 Å, and in the relaxed one the same atoms lie at a mean of 1.23 Å. Either the calculation or the measurement may be at fault, since published coordinates are often much less sure than the cell."], "notes_on_the_results": {"notes": ["DFT reaches this structure both by itself and after a learned potential has taken the relaxation's first steps. No distortion of lower symmetry was looked for, except any that an order of spins or orbitals brings, so the crystal may be unstable against one.", "Its volume ends 7% smaller and its cell's b ends 9% shorter than in the measured structure from which it began. The calculation leaves out thermal and zero-point expansion.", "The strongest bonds, judged by their lengths, form separate C₁₀H₁₀O₂N₃SCl groups, and the shortest contact between those is H–O at 2.21 Å. Between atoms other than H it is C–O at 3.09 Å.", "No moments survive from a start with parallel spins.", "The band gap is direct, at the zone-boundary point k = (0.5, 0.5, 0). The conduction bands are as low at the zone-boundary point k = (0.5, 0, 0), to within 0.01 eV. Here k is in the reciprocal axes of the conventional cell.", "In our tests on crystals of molecules, so narrow a gap in r²SCAN+rVV10 was typically 25 to 40% narrower than HSE06's, which may itself be too narrow."]}, "run_times": {"relaxation_and_ground_state": ["The learned potential PET-MAD, first guess at the structure, which DFT may not use (54 atoms): 51 s on 4 vCPUs (AMD EPYC).", "r²SCAN+rVV10 single point, 2 runs (54 atoms, 20 k-points, spin-polarised): 16 to 22 s each on 16 vCPUs (Intel Xeon).", "r²SCAN+rVV10 relaxation, 5 runs (54 atoms): from 5 s (16 k-points, 2 steps) to 67 s (20 k-points, 16 steps) on 16 vCPUs, summing to 3.3 min.", "r²SCAN+rVV10 single point with band energies, 3 runs (54 atoms, 20 k-points): from 8 s (bands at 38 k-points) to 39 s (bands at 30 k-points) on 16 vCPUs, summing to 83 s.", "Together these used 89 vCPU-minutes."]}}